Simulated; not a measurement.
{"formula": "La4AlSi3", "space_group": "Pmm2", "property": "surface energy and work function", "of": {"face": "(0 1 0)", "terminations": ["La2AlSi, with La2Si2 at 2.29 Å beneath it as cut", "La2Si2, with La2AlSi at 2.29 Å beneath it as cut"]}, "method": {"name": "r²SCAN on a slab", "program": "dft", "known_error": "In our r²SCAN tests on four faces of Fe and Ni, work functions were 0.25 to 1.0 eV too low, and Fe's mean surface energy matched measurement; other magnets' are untested."}, "notes": ["The slab was started in the crystal's magnetic order, and no other was tried at the face.", "The surface stress is rough: in our test on one face of a metal, it went from 0.8 to 1.9 N/m with the mesh and the thickness.", "The slab's two sides differ, so its energy and stress are their means, and any pair of numbers is in the order of the terminations.", "The slab is bare and stoichiometric. A learned potential (PET-OMat) chose its cut and starting positions, from which r²SCAN relaxed it, with its middle held. A reconstruction may have been missed, and no other thickness was tried.", "The remaining notes are on the crystal's structure and ground state.", "r²SCAN can give a metal moments that are too large, or that the real one lacks, and can choose the wrong order."], "structure": {"cell": {"a": 4.084, "b": 4.577, "c": 11.503}, "sites": [["La", "1a", 0, 0, 0], ["La", "1b", 0, 0.5, 0.4922], ["La", "1c", 0.5, 0, 0.2798], ["La", "1d", 0.5, 0.5, 0.784], ["Al", "1a", 0, 0, 0.701], ["Si", "1b", 0, 0.5, 0.2043], ["Si", "1c", 0.5, 0, 0.5684], ["Si", "1d", 0.5, 0.5, 0.0756]], "relaxed_in": "r²SCAN", "starting_structure": "a calculated one from the Alexandria database", "slab": {"atoms": 24, "thickness_A": 13.7, "surface_cell": {"a": 4.08, "b": 11.5, "gamma": 90.0}}}, "values": {"mean_surface_energy_J_per_m2": 1.21, "work_function_eV": [3.1, 3.08], "mean_tensile_surface_stress_averaged_over_directions_N_per_m": 1.1, "outer_atoms_move_out_from_slab_middle_A": [{"La": -0.1, "Al": -0.06, "Si": -0.3}, {"La": -0.01, "Si": -0.2}]}, "ground_state": {"method": "r²SCAN", "program": "dft", "energy_above_hull_meV_per_atom": 17, "magnetic_order": "ferrimagnetic", "kind_of_order_is_decided_in_this_method": false}, "notes_on_the_results": {"notes": ["The cut breaks 19.2 La–Si (3.19 to 3.37 Å), 8.5 La–La (3.92 to 3.95 Å) and 6.4 La–Al (3.21 to 3.32 Å) bonds per nm², for the two new faces together."]}, "run_times": {"this_property": ["The learned potential PET-OMat, first guess at the structure, which DFT may not use (8 atoms): 12 s on 4 vCPUs (Intel Xeon).", "The learned potential PET-OMat, screening and relaxations of candidate slabs, 3 runs (at most 96 atoms): from 21 s (1 face) to 1.9 min (12 faces) on 16 vCPUs (AMD EPYC), summing to 2.7 min.", "r²SCAN relaxation in a fixed cell, 4 runs (spin-polarised, cell with vacuum): from 32 s (8 atoms, 72 k-points, 5 steps) to 3.6 min (24 atoms, 32 k-points, 5 steps) on 16 vCPUs, summing to 7.8 min.", "r²SCAN single point, 7 runs (spin-polarised): from 30 s (8 atoms, 1,050 k-points) to 3.9 min (24 atoms, 60 k-points, cell with vacuum) on 16 vCPUs, summing to 10 min.", "Together these used 5.5 vCPU-hours.", "These runs were for 4 cuts of its faces together."]}}